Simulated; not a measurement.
{"formula": "CrF4", "space_group": "P4_2/mnm", "property": "infrared spectrum", "method": {"name": "r²SCAN+U+rVV10 (U = 1 eV on Cr), from the harmonic vibrations at Γ and the Born charges, with those charges from Berry phases, and with the electronic permittivity in HSE06", "program": "dft", "known_error": "In our tests of r²SCAN on 200 measured infrared and Raman lines of 41 crystals, half of the frequencies were within 1.6% and nine in ten within 7%, soft ones worst, but no intensity was compared with a measurement; none of those tests was on a magnet."}, "notes": ["In our tests HSE06's electronic permittivity was 5% below the measured one in MnO, and 7 to 25% below PBEsol+U's in four oxides.", "By symmetry, the optical modes are 5A1g + 5B1g + 5B2g + 5Eg, seen in Raman spectra alone; 3A2u + 9Eu, seen in infrared spectra alone; and A1u + 5A2g + 4B1u + B2u, seen in neither.", "Only a few kinds of bond are examined in naming a mode's motion, so it may also stretch others.", "The magnetic order has less symmetry than the atoms, and the modes are averaged over its domains, so any splitting that it causes is left out.", "The lines are at their harmonic, transverse frequencies. Stability away from Γ wasn't calculated. Intensities are areas, averaged over directions and for a mole of the formula as it's written. A relative one has the largest as 100, and is null where symmetry forbids the line. Brackets give the direction of the field that is absorbed. Only the main shares of the kinetic energy are given.", "The remaining notes are on the crystal's structure and ground state.", "A real form can lie above another if it is made at high pressure or temperature. DFT can also misrank two forms, as r²SCAN puts rutile above anatase, and hcp Co above bcc.", "In our tests on five chlorides and bromides, the gap in r²SCAN with a U was up to 1.5 eV too narrow. We have tested no fluoride, whose gap may be several eV too narrow.", "r²SCAN+U+rVV10 can choose the wrong magnetic order, or give one to a crystal that really has none."], "caution": "The crystal's structure or ground state is in some doubt; see the notes after the results.", "structure": {"cell": {"a": 7.936, "c": 3.78}, "sites": [["Cr", "4f", 0.1388, 0.1388, 0], ["F", "4g", 0.1029, 0.8971, 0], ["F", "4g", 0.3695, 0.6305, 0], ["F", "8i", 0.1122, 0.3511, 0]], "relaxed_in": "r²SCAN+U+rVV10 (U = 1 eV on Cr)", "starting_structure": "a calculated one from the Materials Project"}, "values": {"infrared_active_lines": 12, "strongest_line_cm-1": 523, "its_intensity_km_per_mol": 715, "total_intensity_km_per_mol": 1811, "highest_polar_longitudinal_frequency_cm-1": 845, "lines": [{"frequency_cm-1": 41, "symmetry": "B1g", "relative_intensity": null, "raman_active": true, "kinetic_energy": "Cr 51%, F 49%"}, {"frequency_cm-1": 73, "symmetry": "B1u", "relative_intensity": null, "raman_active": false, "kinetic_energy": "F 54%, Cr 46%"}, {"frequency_cm-1": 75, "symmetry": "Eu (⊥ c)", "relative_intensity": 0, "raman_active": false, "kinetic_energy": "F 57%, Cr 43%"}, {"frequency_cm-1": 78, "symmetry": "A2g", "relative_intensity": null, "raman_active": false, "kinetic_energy": "F 55%, Cr 45%"}, {"frequency_cm-1": 89, "symmetry": "A2g", "relative_intensity": null, "raman_active": false, "kinetic_energy": "F 92%"}, {"frequency_cm-1": 104, "symmetry": "Eg", "relative_intensity": null, "raman_active": true, "kinetic_energy": "F 58%, Cr 42%"}, {"frequency_cm-1": 109, "symmetry": "B1g", "relative_intensity": null, "raman_active": true, "kinetic_energy": "F 95%"}, {"frequency_cm-1": 140, "symmetry": "Eu (⊥ c)", "relative_intensity": 0, "raman_active": false, "kinetic_energy": "F 99%"}, {"frequency_cm-1": 181, "symmetry": "A1u", "relative_intensity": null, "raman_active": false, "kinetic_energy": "F 100%"}, {"frequency_cm-1": 192, "symmetry": "A1g", "relative_intensity": null, "raman_active": true, "kinetic_energy": "F 80%, Cr 20%"}, {"frequency_cm-1": 197, "symmetry": "Eg", "relative_intensity": null, "raman_active": true, "kinetic_energy": "F 100%"}, {"frequency_cm-1": 201, "symmetry": "B2g", "relative_intensity": null, "raman_active": true, "kinetic_energy": "F 80%, Cr 20%"}, {"frequency_cm-1": 208, "symmetry": "Eg", "relative_intensity": null, "raman_active": true, "kinetic_energy": "F 99%"}, {"frequency_cm-1": 212, "symmetry": "B2u", "relative_intensity": null, "raman_active": false, "kinetic_energy": "F 100%"}, {"frequency_cm-1": 215, "symmetry": "Eu (⊥ c)", "relative_intensity": 0, "raman_active": false, "kinetic_energy": "F 100%"}, {"frequency_cm-1": 216, "symmetry": "A2u (∥ c)", "relative_intensity": 0, "raman_active": false, "kinetic_energy": "F 98%"}, {"frequency_cm-1": 217, "symmetry": "A1g", "relative_intensity": null, "raman_active": true, "kinetic_energy": "F 99%"}, {"frequency_cm-1": 219, "symmetry": "B1u", "relative_intensity": null, "raman_active": false, "kinetic_energy": "F 100%"}, {"frequency_cm-1": 225, "symmetry": "B2g", "relative_intensity": null, "raman_active": true, "kinetic_energy": "F 99%"}, {"frequency_cm-1": 244, "symmetry": "B1g", "relative_intensity": null, "raman_active": true, "kinetic_energy": "F 85%"}, {"frequency_cm-1": 246, "symmetry": "A2g", "relative_intensity": null, "raman_active": false, "kinetic_energy": "F 85%"}, {"frequency_cm-1": 249, "symmetry": "Eu (⊥ c)", "relative_intensity": 0, "raman_active": false, "kinetic_energy": "F 93%"}, {"frequency_cm-1": 277, "symmetry": "Eg", "relative_intensity": null, "raman_active": true, "kinetic_energy": "F 61%, Cr 39%"}, {"frequency_cm-1": 278, "symmetry": "Eu (⊥ c)", "relative_intensity": 8, "raman_active": false, "kinetic_energy": "F 80%, Cr 20%"}, {"frequency_cm-1": 305, "symmetry": "A2u (∥ c)", "relative_intensity": 22, "raman_active": false, "kinetic_energy": "F 59%, Cr 41%"}, {"frequency_cm-1": 315, "symmetry": "B1u", "relative_intensity": null, "raman_active": false, "kinetic_energy": "F 63%, Cr 37%"}, {"frequency_cm-1": 330, "symmetry": "A1g", "relative_intensity": null, "raman_active": true, "kinetic_energy": "F 53%, Cr 47%"}, {"frequency_cm-1": 339, "symmetry": "B2g", "relative_intensity": null, "raman_active": true, "kinetic_energy": "F 57%, Cr 43%"}, {"frequency_cm-1": 393, "symmetry": "Eu (⊥ c)", "relative_intensity": 13, "raman_active": false, "kinetic_energy": "F 87%", "motion": "stretches Cr–F"}, {"frequency_cm-1": 409, "symmetry": "A2g", "relative_intensity": null, "raman_active": false, "kinetic_energy": "F 100%", "motion": "stretches Cr–F"}, {"frequency_cm-1": 415, "symmetry": "B1g", "relative_intensity": null, "raman_active": true, "kinetic_energy": "F 100%", "motion": "stretches Cr–F"}, {"frequency_cm-1": 520, "symmetry": "Eg", "relative_intensity": null, "raman_active": true, "kinetic_energy": "F 82%, Cr 18%", "motion": "stretches Cr–F"}, {"frequency_cm-1": 523, "symmetry": "A2u (∥ c)", "relative_intensity": 100, "raman_active": false, "kinetic_energy": "F 83%, Cr 17%", "motion": "stretches Cr–F"}, {"frequency_cm-1": 524, "symmetry": "B1u", "relative_intensity": null, "raman_active": false, "kinetic_energy": "F 83%, Cr 17%", "motion": "stretches Cr–F"}, {"frequency_cm-1": 525, "symmetry": "Eu (⊥ c)", "relative_intensity": 32, "raman_active": false, "kinetic_energy": "F 81%, Cr 19%", "motion": "stretches Cr–F"}, {"frequency_cm-1": 528, "symmetry": "A1g", "relative_intensity": null, "raman_active": true, "kinetic_energy": "F 94%", "motion": "stretches Cr–F"}, {"frequency_cm-1": 537, "symmetry": "B2g", "relative_intensity": null, "raman_active": true, "kinetic_energy": "F 93%", "motion": "stretches Cr–F"}, {"frequency_cm-1": 744, "symmetry": "Eu (⊥ c)", "relative_intensity": 45, "raman_active": false, "kinetic_energy": "F 81%, Cr 19%", "motion": "stretches Cr–F"}, {"frequency_cm-1": 758, "symmetry": "B1g", "relative_intensity": null, "raman_active": true, "kinetic_energy": "F 71%, Cr 29%", "motion": "stretches Cr–F"}, {"frequency_cm-1": 783, "symmetry": "A1g", "relative_intensity": null, "raman_active": true, "kinetic_energy": "F 74%, Cr 26%", "motion": "stretches Cr–F"}, {"frequency_cm-1": 792, "symmetry": "B2g", "relative_intensity": null, "raman_active": true, "kinetic_energy": "F 70%, Cr 30%", "motion": "stretches Cr–F"}, {"frequency_cm-1": 803, "symmetry": "Eu (⊥ c)", "relative_intensity": 31, "raman_active": false, "kinetic_energy": "F 63%, Cr 37%", "motion": "stretches Cr–F"}, {"frequency_cm-1": 823, "symmetry": "A2g", "relative_intensity": null, "raman_active": false, "kinetic_energy": "F 69%, Cr 31%", "motion": "stretches Cr–F"}]}, "ground_state": {"method": "r²SCAN+U+rVV10", "program": "dft", "energy_above_hull_meV_per_atom": 10, "magnetic_order": "antiferromagnetic"}, "notes_on_the_results": {"notes": ["The Born charges, as means over directions and each element's atoms, are 3.86 for Cr and −0.97 for F. A line's dipole needn't follow from the mean Born charges, since their principal values run from −3.05 to −0.36 for F.", "The remaining notes are on the crystal's structure and ground state.", "The crystal lies 10 meV per atom above another structure of this formula, a measured one (COD 1535142) in space group C2/c."]}, "run_times": {"this_property": ["r²SCAN+U+rVV10 finite-difference Γ-point phonons with their ground state (40 atoms, 36 k-points, spin-polarised): 63 min on 16 vCPUs (AMD EPYC).", "r²SCAN+U+rVV10 single point with Berry-phase polarisation, 16 runs (40 atoms, 4×4×4 k-mesh, spin-polarised): 2.1 to 7.0 min each on 16 vCPUs (AMD EPYC), summing to 85 min.", "HSE06 single point (40 atoms, 3×3×3 k-mesh, spin-polarised): 7.4 min on 16 vCPUs (AMD EPYC).", "HSE06 DFPT permittivity and Born charges with their ground state (40 atoms, 3×3×3 k-mesh, spin-polarised): 57 min on 32 vCPUs (AMD EPYC).", "Together these used 72 vCPU-hours."]}}